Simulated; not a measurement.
{"formula": "Ca8Mg2In", "space_group": "Imm2", "property": "relaxed structure and formation energy", "method": {"name": "r²SCAN", "program": "dft", "known_error": "On alloys and other crystals with few anions or none in our tests, it missed measured formation enthalpies by 0.05 eV per atom and volumes by 1.5% on average. Its competing phases and elements may have used any of our builds. Put on one zero, their energies agreed within 0.13 meV per atom in nine of ten, but about one magnetic run in fifty ended in another state."}, "notes": ["A learned potential took the relaxation's first steps, and DFT finished it. No distortion of lower symmetry was looked for, except any that an order of spins or orbitals brings, so the crystal may be unstable against one.", "The hull is built from a list of measured and predicted phases of these elements, in the same method. Most of those were relaxed by a learned potential and then loosely by DFT, which in a few left the potential's cell as it was.", "The states at the Fermi level are averaged over about 0.1 eV.", "A label such as Ca1 counts that element's sites, in the structure's order.", "The formation energy is relative to fcc Ca, hcp Mg and tetragonal In.", "Our list of phases has no other structure of this formula, so none was compared."], "values": {"formation_energy_eV_per_atom": -0.128, "energy_above_hull_meV_per_atom": 49, "cohesive_energy_eV_per_atom": 2.17, "band_gap_eV": 0.0, "states_at_fermi_level_per_eV_per_atom": 0.88, "unenhanced_sommerfeld_coefficient_mJ_per_K2_per_mol_of_atoms": 2.08, "density_g_per_cm3": 2.03, "volume_Å3_per_atom": 36.08, "magnetic_order": "none", "dimensions_of_bonding": 3, "is_polar": true, "nearest_neighbours_Å": {"Ca–In": 3.25, "Ca–Mg": 3.32}, "neighbours": {"Ca1": "1 In at 3.25 Å, 10 Ca at 3.83 to 4.13 Å and 4 Mg at 4.03 Å", "Ca2": "2 Mg at 3.32 Å, 2 In at 3.49 Å and 8 Ca (2 at 3.56, 2 at 3.83 and 4 at 3.91 Å) [distorted cuboctahedron]", "Ca3": "1 In at 3.25 Å, 3 Mg (2 at 3.51 and 1 at 3.86 Å) and 8 Ca at 3.67 to 4.13 Å", "Ca4": "3 Mg at 3.35 Å and 7 Ca at 3.67 to 4.08 Å", "Ca5": "1 Mg at 3.43 Å, 2 In at 3.44 Å and 9 Ca at 3.56 to 4.10 Å", "Mg": "10 Ca at 3.32 to 4.03 Å", "In": "9 Ca (3 at 3.25, 4 at 3.44 and 2 at 3.49 Å)"}, "lowest_mixture_of_other_formulas": [{"formula": "Ca", "share_of_atoms": 0.394}, {"formula": "Ca8In3", "space_group": "P-1", "share_of_atoms": 0.333, "formation_energy_eV_per_atom": -0.423, "structure_is_from": "the Materials Project"}, {"formula": "CaMg2", "space_group": "P6_3/mmc", "share_of_atoms": 0.273, "formation_energy_eV_per_atom": -0.131, "structure_is_from": "the Materials Project"}], "energy_above_that_mixture_meV_per_atom": 49}, "structure": {"cell": {"a": 5.494, "b": 17.881, "c": 8.082}, "sites": [["Ca", "2a", 0, 0, 0], ["Ca", "2b", 0, 0.5, 0.1697], ["Ca", "4d", 0, 0.1536, 0.6184], ["Ca", "4d", 0, 0.2105, 0.0942], ["Ca", "4d", 0, 0.3949, 0.7962], ["Mg", "4d", 0, 0.3428, 0.3883], ["In", "2a", 0, 0, 0.4026]], "relaxed_in": "r²SCAN", "before_relaxation": {"source": "a calculated one from the Alexandria database", "space_group": "Imm2", "cell": {"a": 5.512, "b": 17.703, "c": 8.075}, "sites": [["Ca", "2a", 0, 0, 0], ["Ca", "2b", 0, 0.5, 0.1727], ["Ca", "4d", 0, 0.1545, 0.6233], ["Ca", "4d", 0, 0.2097, 0.0979], ["Ca", "4d", 0, 0.3937, 0.7994], ["Mg", "4d", 0, 0.342, 0.3929], ["In", "2a", 0, 0, 0.4045]]}}, "notes_on_the_results": {"notes": ["No moments survive from a start with parallel spins."]}, "run_times": {"relaxation_and_ground_state": ["The learned potential PET-MAD, first guess at the structure, which DFT may not use (11 atoms): 11 s on 4 vCPUs (AMD EPYC).", "r²SCAN single point, 3 runs (11 atoms): from 18 s (96 k-points, light settings) to 44 s (96 k-points, spin-polarised, light settings) on 4 vCPUs (AMD EPYC), summing to 1.7 min.", "r²SCAN relaxation, 2 runs (11 atoms): 17 s (240 k-points, 3 steps) and 21 s (120 k-points, 6 steps) on 16 vCPUs (AMD EPYC).", "r²SCAN single point with band energies (11 atoms, 135 k-points, bands at 100 k-points): 23 s on 16 vCPUs (AMD EPYC).", "Together these used 24 vCPU-minutes."]}}